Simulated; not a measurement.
{"property": "how strain changes a hop's barrier", "host": "α-quartz", "formula": "SiO2", "defect": "an interstitial Pd", "symbol": "Pd_i", "method": "Plane-wave PAW DFT, in a supercell of 144 sites with one k-point away from Γ, Gaussian smearing of 0.01 eV and no symmetry, at 0 K and without vibrations, dispersion or spin–orbit coupling. The starts are the lowest form and the highest saddle of the lowest path for long-range travel that a search with elastic bands had found in r²SCAN, without strain and with an older build. r²SCAN relaxed the atoms to 0.005 eV/Å without strain, and to 0.01 at each strain of the series. The saddle, to twice those forces, came from a minimum-mode search that tested its curvature and order once but not its ends, and was mostly followed by relaxations across that mode and our own Newton steps along it. HSE06 and PBEsol each moved the atoms again, without strain. Each method has its own lattice and elastic constants, and its cutoff's middle is 570 eV in r²SCAN, 510 eV in HSE06 and 510 eV in PBEsol. Each relaxed cell was searched for lower electronic states. A strained one starts from the unstrained structure and magnetic order, so another form may come lower under strain. Dipoles come from the stress less the perfect supercell's, averaged over the defect's own symmetry.", "known_error": "This kind missed its check against measurements. The main methods missed five measured migration volumes, all small, by 93% of their mean size on average. Only one was in a host with a gap, germanium, where r²SCAN has the right sign but over twice the size. No saddle's anisotropy was checked. A migration volume can depend on the supercell's size, mostly in oxides and Ge. In r²SCAN a larger supercell changed 13 of 77 migration volumes by over 10% and 0.5 Å³, with a median of 19% among those. Ten of them were among the 32 in oxides, and two among the five in Ge.", "definitions": "Strain and stress are positive in tension. The conventional cell's a lies along x and its b in the plane of x and y, and tensors are listed as xx, yy, zz, yz, xz and xy. The elastic dipole is minus the formation energy's slope in the strain, with the atoms' chemical potentials fixed. The relaxation volume is that energy's slope in the pressure, where 1 Å³ is 6.24 meV/GPa. It's the crystal's change of volume at a fixed number of sites. An atom's listed neighbours are only its nearest, and may leave out bonds that are over about a tenth longer. The barrier is the saddle's energy over the lowest form's, which needn't lie beside it, and leaves out the defect's formation. The migration dipole is the saddle's less the mean over the lowest form's orientations, and a positive migration volume means that pressure raises the barrier. Under biaxial strain the crystal is a film on the named plane with a free face, and under uniaxial stress a bar along the named direction with free sides, both by linear elasticity. Planes or directions that are alike in r²SCAN are listed apart where another method tells them apart. They may be alike only by chance. Otherwise that method's state has less symmetry, or a slight distortion was averaged away in r²SCAN, and then which of them is singled out is arbitrary. Slopes are for the printed orientation under each equivalent plane or direction. The series takes at each sign the one that lowers the energy most, as if the defect could turn, and does so for the form and the saddle separately, so it gives the easiest copy of this hop, which needn't be enough for long-range travel. The barrier's slopes hold only while a strain splits the lowest form's orientations by less than kT.", "notes": ["In this host relaxation volumes, and the slopes that follow from them, can depend on the supercell's size. In r²SCAN a larger supercell changed 5 of 14 tested states' relaxation volumes in this host by 12 to 26%.", "Another saddle on the path lay within 0.15 eV of this one, and could become the highest under strain.", "Another form lay within 0.15 eV of the lowest, and could fall below it under strain.", "This charge needn't be the stable one at a given Fermi level.", "Without strain, one such path runs only along one line, or any equivalent one, and the search found none as low that spreads further."], "host_crystal": {"space_group": "P3_221", "a_b_c_Å": {"r²SCAN": [4.919, 4.919, 5.416], "HSE06": [4.982, 4.982, 5.467], "PBEsol": [4.949, 4.949, 5.441]}, "volume_per_atom_Å3": {"r²SCAN": 12.61, "HSE06": 13.06, "PBEsol": 12.82}, "bulk_modulus_GPa": {"r²SCAN": 38, "HSE06": 32, "PBEsol": 31}, "elastic_constants_in_r²SCAN_GPa": {"C11": 86, "C12": 9, "C13": 12, "C14": 18, "C24": -18, "C33": 106, "C44": 59, "C56": 18, "C66": 39}, "band_gap_eV": {"r²SCAN": 6.61, "HSE06": 7.7, "PBEsol": 5.73}, "gap_under_pressure_meV_per_GPa": {"r²SCAN": 93.1, "HSE06": 105.0, "PBEsol": 78.1}}, "lowest_form": {"charge": 0, "net_spin_μB": 0, "structure_in_r²SCAN": {"point_group_within_0.1_Å": "1", "in_words": "One Pd lies between the sites, with 2 O at 2.09 to 2.19 Å and 1 Si at 2.43 Å. One O has 2 Si at 1.64 to 1.70 Å and 1 Pd at 2.09 Å, and lies 0.50 Å from a site of O, which in the perfect crystal has 2 neighbours at a mean 1.61 Å. The host's other largest moves are O by 0.35 Å.", "nearest_atoms_Å": ["O -0.83 -0.60 0.21", "Pd 0.83 0.60 -0.21", "Si -0.02 -1.93 0.73", "Si -1.40 0.26 -1.13", "O 2.81 1.48 -0.46", "O -0.69 0.89 -2.48"]}, "Bader_charges_and_volumes_in_r²SCAN": "Pd +0.02 e and 21.4 Å³; O -1.62 e and 13.9 Å³; the perfect host's O -1.68 e and 17.6 Å³; the perfect host's Si +3.37 e and 2.7 Å³", "elastic_dipole_eV": {"r²SCAN": [3.5, 4.2, 4.6, -2.3, -0.4, 0.8], "HSE06": [3.7, 3.4, 3.3, 0.0, -0.1, 0.3], "PBEsol": [1.5, 3.1, 3.8, -2.8, -0.7, 0.6]}, "relaxation_volume_Å3": {"r²SCAN": 16.9, "HSE06": 17.4, "PBEsol": 14.0}}, "saddle": {"charge": 0, "net_spin_μB": 0, "structure_in_r²SCAN": {"point_group_within_0.1_Å": "1", "in_words": "One Pd lies between the sites, with 2 O at 2.20 to 2.30 Å, 1 Si at 2.30 Å and 2 O at 2.51 to 2.61 Å. One O has 2 Si at 1.62 to 1.72 Å and 1 Pd at 2.20 Å, and lies 0.50 Å from a site of O, which in the perfect crystal has 2 neighbours at a mean 1.61 Å. The host's other largest moves are O by 0.52 Å.", "nearest_atoms_Å": ["O -0.01 0.97 0.51", "Pd 0.01 -0.97 -0.51", "Si -1.57 0.94 0.98", "Si 0.95 1.09 -0.91", "O -0.17 -3.25 -0.26", "O 1.26 0.24 -2.33", "O -2.15 -2.02 -1.54"]}, "Bader_charges_and_volumes_in_r²SCAN": "Pd -0.02 e and 21.4 Å³; O -1.60 e and 14.1 Å³", "elastic_dipole_eV": {"r²SCAN": [3.7, 4.5, 5.3, 1.8, -3.6, 0.6], "HSE06": [4.7, 3.6, 5.1, 1.3, -3.0, -0.1], "PBEsol": [2.7, 3.3, 4.6, 1.9, -3.6, 0.2]}, "relaxation_volume_Å3": {"r²SCAN": 18.7, "HSE06": 22.1, "PBEsol": 17.7}}, "hop": {"largest_moves_between_its_ends": "Pd by (1.0, -0.6, 1.8) Å", "barrier_eV": {"r²SCAN": 0.06, "HSE06": 0.02, "PBEsol": 0.11}, "migration_dipole_eV": {"r²SCAN": [-0.1, 0.7, 0.7, 1.8, -3.6, 0.6], "HSE06": [1.1, 0.1, 1.8, 1.3, -3.0, -0.1], "PBEsol": [0.4, 1.0, 0.8, 1.9, -3.6, 0.2]}, "migration_volume_Å3": {"r²SCAN": 1.7, "HSE06": 4.7, "PBEsol": 3.7}, "slopes_of_the_barrier": {"meV_per_%_of_biaxial_strain": {"(0 0 1)": {"r²SCAN": -4, "HSE06": -9, "PBEsol": -13}}, "meV_per_%_of_strain_under_uniaxial_stress": {"[1 0 0]": {"r²SCAN": 9, "HSE06": -5, "PBEsol": 5}, "[1 1 0]": {"r²SCAN": -24, "HSE06": -13, "PBEsol": -25}, "[0 1 0]": {"r²SCAN": 10, "HSE06": 5, "PBEsol": 3}}}, "classical_rates_with_an_assumed_prefactor_of_1e13_per_s": {"at_400_°C": "A method's barrier is under 3 kT, so such a rate doesn't apply."}}, "agreement_of_the_methods": "Each of the defect's volumes and slopes has 3 methods. Of the 7 that aren't close to zero, they differ on the sign of 1 (the uniaxial slope for the barrier on [1 0 0]), and their range is a median 63% of the largest size.", "series_in_r²SCAN": {"hydrostatic_pressure": {"volume_change_%": [-1.5, 0.0, 1.5], "pressure_GPa": [0.59, 0.0, -0.55], "lowest_form": {"change_in_formation_energy_meV": [63, 0, -58], "mean_distance_from_Pd_to_its_2_nearest_O_Å": [2.137, 2.139, 2.141]}, "saddle": {"change_in_formation_energy_meV": [70, 0, -64], "mean_distance_from_Pd_to_its_2_nearest_O_Å": [2.256, 2.247, 2.239]}, "barrier_eV": [0.062, 0.056, 0.05]}, "biaxial_strain_on_(0 0 1)": {"strain_%": [-2.0, -1.0, 0.0, 1.0, 2.0], "stress_GPa": [-2.01, -0.96, 0.0, 0.89, 1.7], "volume_change_per_unit_strain": 1.77, "lowest_form": {"change_in_formation_energy_meV": [150, 70, 0, -62, -135], "mean_distance_from_Pd_to_its_2_nearest_O_Å": [2.127, 2.133, 2.139, 2.145, 2.149]}, "saddle": {"change_in_formation_energy_meV": [162, 75, 0, -65, -122], "mean_distance_from_Pd_to_its_2_nearest_O_Å": [2.262, 2.256, 2.247, 2.236, 2.222]}, "barrier_eV": [0.067, 0.06, 0.056, 0.052, 0.068]}, "uniaxial_stress_along_[1 0 0]_unless_another_is_named": {"strain_%": [-1.0, 0.0, 1.0], "stress_GPa": [-0.77, 0.0, 0.77], "volume_change_per_unit_strain": 0.74, "lowest_form": {"direction": ["[0 1 0]", null, "[1 1 0]"], "change_in_formation_energy_meV": [16, 0, -34], "mean_distance_from_Pd_to_its_2_nearest_O_Å": [2.141, 2.139, 2.14]}, "saddle": {"direction": ["[0 1 0]", null, "[1 1 0]"], "change_in_formation_energy_meV": [17, 0, -46], "mean_distance_from_Pd_to_its_2_nearest_O_Å": [2.24, 2.247, 2.234]}, "barrier_eV": [0.057, 0.056, 0.044]}}, "run_times": ["r²SCAN relaxation and search for lower states of the perfect supercell, in the DFT code (144 atoms): 97 s on 8 vCPUs (AMD EPYC).", "r²SCAN relaxation and search for lower states, in the DFT code, 2 runs (145 atoms): 163 to 237 s each on 8 vCPUs (AMD EPYC, Intel Xeon).", "r²SCAN relaxations and searches for lower states under strain of the perfect supercell, in the DFT code, 4 runs (144 atoms): 147 to 279 s each on 8 vCPUs (AMD EPYC).", "r²SCAN relaxations and searches for lower states under strain, in the DFT code (145 atoms): 2,183 s on 8 vCPUs (Intel Xeon).", "r²SCAN saddle search and search for lower states, in the DFT code (145 atoms): 1,974 s on 8 vCPUs (Intel Xeon).", "r²SCAN saddle searches and searches for lower states under strain, in the DFT code (145 atoms): 1,820 s on 8 vCPUs (AMD EPYC).", "HSE06 relaxation and search for lower states of the perfect supercell, in the DFT code (144 atoms): 24 s on one H200.", "HSE06 relaxation and search for lower states, in the DFT code (145 atoms): 24 s on one H200.", "HSE06 saddle search and search for lower states, in the DFT code (145 atoms): 67 s on one H200.", "PBEsol relaxation and search for lower states of the perfect supercell, in the DFT code (144 atoms): 44 s on 8 vCPUs (AMD EPYC).", "PBEsol relaxation and search for lower states, in the DFT code (145 atoms): 162 s on 8 vCPUs (Intel Xeon).", "PBEsol saddle search and search for lower states, in the DFT code (145 atoms): 875 s on 8 vCPUs (AMD EPYC)."]}